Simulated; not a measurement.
{"formula": "C13H14FeO5", "space_group": "P-1", "property": "Mössbauer parameters", "of": {"nucleus": "57Fe"}, "method": {"name": "r²SCAN+rVV10", "program": "dft", "known_error": "In our tests its isomer shifts missed 37 measured ones by 0.07 mm/s on average, and its splittings were typically a quarter off, but far more in FeSi, FeP and FeSe and where d orbitals are nearly degenerate."}, "notes": ["The parameters are for atoms at rest. Velocities are for the γ ray of 14.41 keV. The splitting has the sign of eQVzz, for the excited level's tabulated quadrupole moment Q of +160 mb (Stone, IAEA, INDC(NDS)-0833, 2021).", "The isomer shift is against α-iron, at room temperature, from the density at the nucleus by a straight line that is fitted to the measured shifts of 37 sites.", "The remaining notes are on the crystal's structure and ground state.", "In a crystal of molecules, the gap in r²SCAN+rVV10 was typically 35 to 45% narrower than by G₀W₀ in our tests."], "values": {"sites": {"Fe": {"isomer_shift_mm_per_s": -0.21, "quadrupole_splitting_mm_per_s": -1.28, "Vzz_1e21_V_per_m2": -7.33, "asymmetry": 0.56, "Vzz_axis": "at 27° to its shortest bond (to C)"}}}, "structure": {"cell": {"a": 5.992, "b": 7.369, "c": 14.678, "alpha": 78.05, "beta": 89.88, "gamma": 78.69}, "sites": [["Fe", "2i", 0.1358, 0.1479, 0.2318], ["H", "2i", 0.05, 0.2947, 0.5175], ["H", "2i", 0.054, 0.7879, 0.2268], ["H", "2i", 0.1487, 0.3176, 0.6278], ["H", "2i", 0.1701, 0.0908, 0.6023], ["H", "2i", 0.1775, 0.9658, 0.4659], ["H", "2i", 0.1705, 0.387, 0.9601], ["H", "2i", 0.2297, 0.4851, 0.352], ["H", "2i", 0.3243, 0.5075, 0.4625], ["H", "2i", 0.3284, 0.1533, 1.0066], ["H", "2i", 0.427, 0.1645, 0.3761], ["H", "2i", 0.4411, 0.8169, 0.4608], ["H", "2i", 0.3909, 0.9263, 0.7675], ["H", "2i", 0.4686, 0.3448, 0.9889], ["H", "2i", 0.4846, 0.5679, 0.3626], ["C", "2i", 0.0364, 0.8451, 0.8663], ["C", "2i", 0.0635, 0.2321, 0.5921], ["C", "2i", 0.0665, 0.7722, 0.691], ["C", "2i", 0.1587, 0.8524, 0.2659], ["C", "2i", 0.1739, 0.7746, 0.3709], ["C", "2i", 0.2167, 0.3631, 0.1818], ["C", "2i", 0.2919, 0.9019, 0.418], ["C", "2i", 0.313, 0.5713, 0.388], ["C", "2i", 0.3329, 0.2899, 0.9612], ["C", "2i", 0.3546, 0.9046, 0.2213], ["C", "2i", 0.3683, 0.0562, 0.348], ["C", "2i", 0.3855, 0.2651, 0.8648], ["C", "2i", 0.4688, 0.0153, 0.2648], ["O", "2i", 0.1521, 0.8473, 0.9284], ["O", "2i", 0.1913, 0.7177, 0.6385], ["O", "2i", 0.2697, 0.5015, 0.1459], ["O", "2i", 0.2763, 0.3466, 0.7943], ["O", "2i", 0.4195, 0.8677, 0.1345]], "relaxed_in": "r²SCAN+rVV10", "starting_structure": "a measured one from the Crystallography Open Database"}, "ground_state": {"method": "r²SCAN+rVV10", "program": "dft", "energy_above_hull_meV_per_atom": 218, "magnetic_order": "none"}, "notes_on_the_results": {"notes": ["By Löwdin's projections, Fe's d orbitals hold 6.86 electrons, and dxy + dx²−y² − (dxz + dyz)/2 − dz² is −0.18, with z along the axis of Vzz. These counts move charge from anions to cations, so they compare only between sites with like neighbours, and to about 0.03 electron. A positive imbalance makes Vzz more positive, but uneven p orbitals, which aren't counted, often outweigh it.", "The remaining notes are on the crystal's structure and ground state.", "Its volume ends 6% smaller than in the measured structure from which it began. The calculation leaves out thermal and zero-point expansion."]}, "run_times": {"this_property": ["r²SCAN+rVV10 single point with electric field gradients (66 atoms, 72 k-points): 70 s on 16 vCPUs (Intel Xeon).", "r²SCAN+rVV10 single point (66 atoms, 72 k-points): 26 s on 16 vCPUs (AMD EPYC).", "Together these used 26 vCPU-minutes."]}}